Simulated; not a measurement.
{"formula": "NiPt3Si4", "space_group": "P2_1/m", "property": "electric field gradients and quadrupole couplings", "method": {"name": "r²SCAN", "program": "our DFT code", "known_error": "These runs use's own PAW data, which differ from the ground state's."}, "notes": ["The gradients are for atoms at rest. Vzz is the tensor's principal value of largest size. A coupling is the size of eQVzz/h, for the isotope's tabulated quadrupole moment Q (Stone, IAEA, INDC(NDS)-0833, 2021). A site's number counts its element's sites in the structure's order.", "Spin–orbit coupling is left out, which can move the gradients at and beside Pt. In our tests it moved some heavy elements' by next to nothing, and Bi's in Bi₂Se₃ by over half."], "caution": "Some of these results are doubtful; see the notes after them.", "structure": {"cell": {"a": 5.475, "b": 3.542, "c": 11.809, "beta": 90.08}, "sites": [["Ni", "2e", 0.002, 0.25, 0.3491], ["Pt", "2e", 0.5013, 0.25, 0.9006], ["Pt", "2e", 0.503, 0.25, 0.4035], ["Pt", "2e", 0.9995, 0.25, 0.841], ["Si", "2e", 0.306, 0.25, 0.7001], ["Si", "2e", 0.3152, 0.25, 0.217], ["Si", "2e", 0.82, 0.25, 0.0419], ["Si", "2e", 0.8422, 0.25, 0.5395]], "relaxed_in": "r²SCAN", "starting_structure": "an ordered model of a disordered alloy, made by putting other elements into a structure from the Materials Project or the Crystallography Open Database and relaxing it with the learned potential PET-OMat"}, "values": {"sites": {"Ni": {"Vzz_1e21_V_per_m2": -2.67, "asymmetry": 0.21, "isotope": "61Ni", "quadrupole_coupling_size_MHz": 10.5, "highest_NQR_line_MHz": 5.27}, "Pt1": {"Vzz_1e21_V_per_m2": 5.41, "asymmetry": 0.5, "Vzz_axis": "along b"}, "Pt2": {"Vzz_1e21_V_per_m2": 10.5, "asymmetry": 0.9, "Vzz_axis": "along b"}, "Pt3": {"Vzz_1e21_V_per_m2": 4.69, "asymmetry": 0.29, "Vzz_axis": "along b"}, "Si1": {"Vzz_1e21_V_per_m2": 4.33, "asymmetry": 0.66}, "Si2": {"Vzz_1e21_V_per_m2": -2.54, "asymmetry": 0.11}, "Si3": {"Vzz_1e21_V_per_m2": -2.86, "asymmetry": 0.92}, "Si4": {"Vzz_1e21_V_per_m2": -2.05, "asymmetry": 0.87}}}, "ground_state": {"method": "r²SCAN", "program": "our DFT code", "energy_above_hull_meV_per_atom": 5, "magnetic_order": "none"}, "notes_on_the_results": {"notes": ["By Löwdin's projections in our DFT code, Pt1's d orbitals hold 8.95 electrons, and dxy + dx²−y² − (dxz + dyz)/2 − dz² is −0.04, with z along the axis of Vzz; Pt2's d orbitals hold 8.93 electrons, and dxy + dx²−y² − (dxz + dyz)/2 − dz² is −0.03, with z along the axis of Vzz; Pt3's d orbitals hold 8.94 electrons, and dxy + dx²−y² − (dxz + dyz)/2 − dz² is −0.05, with z along the axis of Vzz. These counts move charge from anions to cations, so they compare only between sites with like neighbours, and to about 0.03 electron. A positive imbalance makes Vzz more positive, but uneven p orbitals, which aren't counted, often outweigh it.", "The gradient at Pt1, Pt2 and Pt3 is what is left of large parts that cancel.", "The gradient at Ni is less sure than the known error says. In our repeats of gradients over 0.3 × 10²¹ V/m² that passed our other checks, our DFT code's and VASP's sizes differed by over a quarter at 17 of 48 sites of Ni, against 4% of the sites of most other elements.", "At Ni, Si1, Si2, Si3 and Si4, a coarser mesh of k-points may change the gradient by up to a quarter, or by 0.04 × 10²¹ V/m² where it is small.", "We haven't compared a gradient at Pt1, Pt2 and Pt3 with measurement, so the known error doesn't cover it.", "Where the asymmetry is near 1, Vzz's sign and axis say little."]}, "run_times": {"this_property": ["Our DFT code, r²SCAN single point with electric field gradients (16 atoms, 792 k-points): 2.7 min on 4 vCPUs (Intel Xeon).", "Our DFT code, r²SCAN single point with electric field gradients on a coarser k-mesh as a check (16 atoms, 360 k-points): 54 s on 4 vCPUs (Intel Xeon).", "Our DFT code, r²SCAN single point (16 atoms, 360 k-points): 14 s on 16 vCPUs (AMD EPYC).", "Together these used 18 vCPU-minutes."]}}